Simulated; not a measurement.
{"formula": "Sc6Ir5Pt", "space_group": "Cmmm", "property": "electric field gradients and quadrupole couplings", "method": {"name": "r²SCAN", "program": "dft", "known_error": "In our tests on 74 crystals, none a known magnet or with a U, 83 quadrupole couplings lay typically 10% from the measured ones, but small ones can be far off, and in four salts with nearly degenerate d orbitals Fe's Mössbauer splittings were mostly 1.6 to 3 times too large."}, "notes": ["Spin–orbit coupling is left out, which can move the gradients at and beside Ir and Pt. In our tests it moved some heavy elements' by next to nothing, and Bi's in Bi₂Se₃ by over half."], "caution": "Some of these results are doubtful; see the notes after them.", "structure": {"cell": {"a": 4.584, "b": 13.751, "c": 6.385}, "sites": [["Sc", "4k", 0, 0, 0.248], ["Sc", "8n", 0, 0.3323, 0.2494], ["Ir", "2b", 0.5, 0, 0], ["Ir", "4i", 0, 0.1664, 0], ["Ir", "4j", 0, 0.1667, 0.5], ["Pt", "2c", 0.5, 0, 0.5]], "relaxed_in": "r²SCAN", "starting_structure": "a calculated one from the Alexandria database"}, "values": {"sites": null}, "ground_state": {"method": "r²SCAN", "program": "dft", "energy_above_hull_meV_per_atom": 15, "magnetic_order": "ferromagnetic", "kind_of_order_is_decided_in_this_method": false}, "notes_on_the_results": {"notes": ["The run for the nuclei lost most of the crystal's weak moments, so its values aren't those of the magnetic state.", "The gradients are for atoms at rest. Vzz is the tensor's principal value of largest size, in 10²¹ V/m², and η its asymmetry. C_Q is the size of eQVzz/h, for ¹⁹¹Ir, which has spin 3/2 and Q = +816 mb (Stone, IAEA, INDC(NDS)-0833, 2021). A site's number counts its element's sites in the structure's order. None is given as a value, since a gradient at Ir didn't settle.", "The gradient at Ir1 didn't settle, since its Vzz of about +2.47 changes by 0.78 on a coarser mesh of k-points.", "At Ir2, Vzz = −4.66 along c and η = 0.06, so ¹⁹¹Ir has C_Q = 92.0 MHz and its NQR line at 46.0 MHz. A coarser mesh of k-points changes it by 25%.", "At Ir3, Vzz = −6.48 along c and η = 0.07, so ¹⁹¹Ir has C_Q = 128 MHz and its NQR line at 64.0 MHz. A coarser mesh of k-points changes it by 6%.", "By Löwdin's projections, Ir2's d orbitals hold 8.12 electrons, and dxy + dx²−y² − (dxz + dyz)/2 − dz² is +0.02, with z along the axis of Vzz; Ir3's d orbitals hold 8.15 electrons, and dxy + dx²−y² − (dxz + dyz)/2 − dz² is +0.06, with z along the axis of Vzz. These counts move charge from anions to cations, so they compare only between sites with like neighbours, and to about 0.03 electron. A positive imbalance makes Vzz more positive, but uneven p orbitals, which aren't counted, often outweigh it.", "Vzz at other sites: Sc1 −0.62, Sc2 −0.43 (with η = 0.93, so of unsure sign), Pt −0.86 (with η = 0.88, so of unsure sign). Vzz at Pt is unsure, since it changes much with the k-points.", "At another element's site that isn't called unsure, a coarser mesh of k-points may change the gradient by up to a quarter, or by 0.04 × 10²¹ V/m² where it is small.", "The remaining notes are on the crystal's structure and ground state.", "The magnetic order is undecided, since a rougher run with opposed spins, which are slight within the atomic spheres, ended near or below parallel spins and wasn't followed up. DFT often gives a metal weak moments that the real one lacks, so this one's may not be real."]}, "run_times": {"this_property": ["r²SCAN single point with electric field gradients, 2 runs (12 atoms, spin-polarised, 800 eV cutoff): 90 s (432 k-points) and 5.6 min (960 k-points) on 16 vCPUs (AMD EPYC).", "r²SCAN single point (12 atoms, 432 k-points, spin-polarised): 57 s on 16 vCPUs (AMD EPYC).", "Together these used 2.2 vCPU-hours."]}}